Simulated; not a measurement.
{"formula": "Au4In2Si", "space_group": "P2_1/m", "property": "relaxed structure and formation energy", "method": {"name": "r²SCAN", "program": "dft", "known_error": "On alloys and other crystals with few anions or none in our tests, it missed measured formation enthalpies by 0.05 eV per atom and volumes by 1.5% on average. Its competing phases and elements may have used any of our builds. Put on one zero, their energies agreed within 0.13 meV per atom in nine of ten, but about one magnetic run in fifty ended in another state."}, "notes": ["The values with spin–orbit coupling rest on a further run, with no atom moved. All the others leave it out.", "The hull is built from a list of measured and predicted phases of these elements, in the same method. Most of those were relaxed by a learned potential and then loosely by DFT, which in a few left the potential's cell as it was.", "In our tests the cohesive energies of 22 transition metals missed by 0.4 eV per atom on average, and a compound carries its elements' errors in proportion.", "The states at the Fermi level are averaged over about 0.1 eV.", "A label such as Au1 counts that element's sites, in the structure's order.", "The formation energy is relative to fcc Au, tetragonal In and diamond Si.", "Our list of phases has no other structure of this formula, so none was compared."], "values": {"formation_energy_eV_per_atom": -0.089, "energy_above_hull_meV_per_atom": 78, "cohesive_energy_eV_per_atom": 3.4, "band_gap_eV": 0.0, "states_at_fermi_level_per_eV_per_atom": 0.31, "unenhanced_sommerfeld_coefficient_mJ_per_K2_per_mol_of_atoms": 0.73, "density_g_per_cm3": 11.97, "volume_Å3_per_atom": 20.73, "magnetic_order": "none", "formation_energy_with_spin_orbit_eV_per_atom": -0.094, "band_gap_with_spin_orbit_eV": 0.0, "states_at_fermi_level_with_spin_orbit_per_eV_per_atom": 0.31, "dimensions_of_bonding": 3, "is_polar": false, "nearest_neighbours_Å": {"Au–Si": 2.39, "Au–In": 2.78}, "neighbours": {"Au1": "1 Si at 2.39 Å, 4 In (1 at 2.84, 1 at 2.96 and 2 at 3.43 Å) and 4 Au (2 at 2.91 and 2 at 2.96 Å)", "Au2": "1 Si at 2.42 Å, 5 In (3 at 2.78 to 2.84 and 2 at 3.37 Å) and 2 Au at 3.00 Å", "Au3": "1 Si at 2.40 Å, 4 Au at 2.78 to 3.00 Å and 4 In at 2.93 to 3.31 Å", "In1": "7 Au at 2.81 to 3.37 Å, 1 Si at 3.16 Å and 1 In at 3.41 Å", "In2": "10 Au at 2.78 to 3.43 Å, 1 Si at 3.25 Å and 1 In at 3.41 Å", "Si": "4 Au (1 at 2.39, 2 at 2.40 and 1 at 2.42 Å) and 2 In at 3.16 and 3.25 Å"}, "lowest_mixture_of_other_formulas": [{"formula": "AuIn", "space_group": "Cmcm", "share_of_atoms": 0.571, "formation_energy_eV_per_atom": -0.28, "structure_is_from": "our own calculations"}, {"formula": "Au4Si", "space_group": "I-42m", "share_of_atoms": 0.357, "formation_energy_eV_per_atom": -0.019, "structure_is_from": "OQMD"}, {"formula": "Si", "share_of_atoms": 0.071}], "energy_above_that_mixture_meV_per_atom": 78}, "structure": {"cell": {"a": 5.53, "b": 6.636, "c": 8.221, "beta": 105.85}, "sites": [["Au", "2e", 0.1805, 0.25, 0.1463], ["Au", "2e", 0.7886, 0.25, 0.5753], ["Au", "4f", 0.2031, 0.0407, 0.8331], ["In", "2e", 0.2566, 0.25, 0.5023], ["In", "2e", 0.6882, 0.25, 0.8886], ["Si", "2e", 0.626, 0.25, 0.2699]], "relaxed_in": "r²SCAN", "before_relaxation": {"source": "a calculated one from the Alexandria database", "space_group": "P2_1/m", "cell": {"a": 5.794, "b": 6.514, "c": 8.339, "beta": 109.05}, "sites": [["Au", "2e", 0.1701, 0.25, 0.1316], ["Au", "2e", 0.7814, 0.25, 0.5774], ["Au", "4f", 0.2007, 0.0333, 0.8272], ["In", "2e", 0.2353, 0.25, 0.4901], ["In", "2e", 0.6676, 0.25, 0.8805], ["Si", "2e", 0.6078, 0.25, 0.2697]]}}, "notes_on_the_results": {"notes": ["DFT reaches this structure both by itself and after a learned potential has taken the relaxation's first steps. No distortion of lower symmetry was looked for, except any that an order of spins or orbitals brings, so the crystal may be unstable against one.", "No lower state came from starting with parallel spins."]}, "run_times": {"relaxation_and_ground_state": ["The learned potential PET-MAD, first guess at the structure, which DFT may not use (14 atoms): 12 s on 4 vCPUs (AMD EPYC).", "r²SCAN single point, 3 runs (14 atoms): from 11 s (120 k-points, light settings) to 32 s (36 k-points, spin-polarised) on 4 vCPUs, summing to 75 s.", "r²SCAN single point, 3 runs (14 atoms): from 6 s (120 k-points, spin-polarised, light settings) to 19 s (320 k-points) on 16 vCPUs, summing to 39 s.", "r²SCAN relaxation, 3 runs (14 atoms): from 5 s (48 k-points, 5 steps) to 53 s (320 k-points, 5 steps) on 16 vCPUs, summing to 88 s.", "r²SCAN single point with band energies (14 atoms, 144 k-points, bands at 249 k-points): 27 s on 16 vCPUs (Intel Xeon).", "r²SCAN single point with density of states (14 atoms, 72 k-points, 576-point k-mesh for the density of states): 21 s on 16 vCPUs (Intel Xeon).", "r²SCAN+SOC single point with density of states (14 atoms, 72 k-points, 576-point k-mesh for the density of states): 78 s on 16 vCPUs (AMD EPYC).", "Together these used 73 vCPU-minutes."]}}